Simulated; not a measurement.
{"step": "ZrI* → Zr* + I*", "face": "D0₂₃-ZrAl₃(110)", "about": "Part of a network of reactions for the thermal atomic layer deposition of ZrAl3 on itself. The slab was cut from the crystal at rev-vdW-DF2's lattice (a = 4.007, c = 17.296 Å), and is 8.6 Å thick, with its lowest 57% of atoms held and Al outermost. In rev-vdW-DF2 it had the lowest surface energy of 26 endings of 5 low-index faces that aren't polar, each in its smallest cell, at chemical potentials midway between those of the film's equilibria with its two neighbouring solids. In rev-vdW-DF2's tests of this slab with Cl, CO and an adatom, a finer k-mesh than the energies' moved an energy of adsorption by up to 0.03 eV (1.9%), a wider cell (where the site was the same) by 0.01 eV (0.7%), and more held layers by 0.05 eV (3.6%), where the percentages are of those energies' mean size. The film is taken to be this form of the crystal, though it may grow in another, or be amorphous.", "method": "Plane-wave PAW DFT in our DFT code. rev-vdW-DF2 made the structures and vibrations, from starts that learned potentials proposed, and r²SCAN+rVV10, optB88-vdW and RPBE are single points on those structures. optB88-vdW is close kin to rev-vdW-DF2, so their agreement shows little, and RPBE has no dispersion, so it binds large fragments too weakly. A star marks what is adsorbed. Each fragment is alone in its cell on a clean face, where a film that grows is crowded and rough. Energies are electronic, with no zero-point energy unless they say so. The slab is Al66Zr18, with its lowest 48 atoms held, in a cell of 1.47 nm² by 25 Å, with a dipole correction. Its k-mesh is 2×2 shifted for structures and 3×3 shifted for energies, which are extrapolated from a Gaussian smearing of 0.2 eV. Each energy had a search for lower electronic states. rev-vdW-DF2's also tested for a magnet, and the other methods have spin only where it found one. Wavenumbers are with the slab held still, so by the reduced mass the stretch of a bond to one of its atoms is too low, by up to about half where that atom is much the lighter. Reactants and products are each at their lowest found, and apart, from runs that aren't among those timed here. Atoms count as bonded within 1.22 times the sum of their covalent radii plus 0.1 Å, and hollows of different stacking aren't told apart.", "search": "The learned potential PET-MAD began 18 scans and 40 guesses with the bonds half made, and refined the lowest, which it also tried at 24 other places. Another learned potential climbed from 32 copies of the lowest tops. DFT tried 3 of the lowest paths, and a lower one may exist. Moves between sites and conformers are taken to be faster than the step. One calculator jumped between all these structures, which is the likely cause of any warning on its trajectory's energy.", "known_errors": ["Against 15 barriers of small molecules on Ru, Rh, Ir and NiAl, derived from measurements (three are those of functionals that match molecular beams, one of them RPBE), the mean absolute error was 0.41 eV (46% of the mean size) in rev-vdW-DF2, 0.50 (55%) in r²SCAN+rVV10, 0.35 (39%) in optB88-vdW and 0.16 (18%) in RPBE. On average rev-vdW-DF2 put the 7 from the gas 0.56 eV (77%) too low, the 5 splittings on the surface 0.29 eV (31%) too low and the 3 recombinations 0.28 eV (22%) too high. In rev-vdW-DF2, 29 differences between them of over 0.2 eV (0.87 on average) were 58% off, and 86% had the right sign. So rev-vdW-DF2 missed our pass mark (0.2 eV and 25%, with differences under 50% off and 85% right in sign). RPBE met it. Trends between faces are barely tested. No measured case had a halogen, a precursor or a large ligand, or was on Mo or a silicide.", "In all 26 whole reactions that were checked against tabulated enthalpies (of metal halides, carbonyls and RuO₄), all four methods put the way from the gaseous precursor to the film too far uphill, by a mean 1.6 to 1.9 eV a molecule (47% to 57% of the mean size). Their spread doesn't show this error, and how it's shared among the steps is unknown.", "A random 162 steps were searched again on PET-MAD alone, about three times as hard and from another seed. In rev-vdW-DF2 its top was over 0.1 eV lower (about 14% of a typical barrier) in 24, and that much higher in 11. Only 10 of the lower ones were converged saddles that lead to the products, and those were at most 0.5 eV lower.", "As a test of the program alone, VASP made r²SCAN+rVV10 single points on the same structures for 1099 steps of smaller fragments without spin. Its barriers differed from our DFT code's by a mean 0.004 eV (0.6% of their mean size), and by at most 0.03."], "outcome": "The top is a saddle that was converged on DFT's forces, with a negative curvature along its mode. DFT relaxations from its two sides gave the structures before and after it. Those could stop at 0.05 eV/Å, so either may be a shelf and no true minimum.", "top_above_the_reactants_eV": {"rev-vdW-DF2": 0.96, "r²SCAN+rVV10": 1.03, "optB88-vdW": 0.97, "RPBE": 1.0, "range": "0.07 eV, 7% of their mean size (0.07 eV without RPBE)"}, "reaction_energy_eV": {"rev-vdW-DF2": 0.62, "r²SCAN+rVV10": 0.64, "optB88-vdW": 0.66, "RPBE": 0.69, "range": "0.07 eV, 11% of their mean size (0.04 eV without RPBE)", "signs": "agree"}, "rates": {"about": "By transition-state theory, at kT/h over the highest in free energy of the top and the two sides, with no tunnelling, diffusion or count of equivalent paths. Where two fragments meet, a constant is per site, and is to be multiplied by both coverages. The adsorbate's atoms vibrate harmonically on a rigid slab, with imaginary modes and those under 50 cm⁻¹ raised to that, which understates the entropy of what is loosely bound.", "°C": [200, 300, 400], "forward": {"rev-vdW-DF2_zero_point_change_to_the_top_eV": -0.01, "rev-vdW-DF2_prefactor_over_the_top_at_300_°C_per_s": "1.7e+12", "log10_rate_constant_per_s": {"rev-vdW-DF2": [2.0, 3.8, 5.1], "r²SCAN+rVV10": [1.4, 3.3, 4.6], "optB88-vdW": [2.0, 3.8, 5.1], "RPBE": [1.6, 3.5, 4.8], "range": [0.6, 0.5, 0.5], "range_without_RPBE": [0.6, 0.5, 0.5]}}, "backward": {"rev-vdW-DF2_zero_point_change_to_the_top_eV": 0.0, "rev-vdW-DF2_prefactor_over_the_top_at_300_°C_per_s": "1.8e+12", "log10_rate_constant_per_s": {"rev-vdW-DF2": [8.6, 9.3, 9.7], "r²SCAN+rVV10": [8.2, 8.9, 9.4], "optB88-vdW": [9.1, 9.6, 10.0], "RPBE": [9.0, 9.6, 10.0], "range": [0.9, 0.7, 0.6], "range_without_RPBE": [0.9, 0.7, 0.6]}}}, "in_rev-vdW-DF2": {"apart": {"ZrI*": "Zr to 5 Al", "Zr*": "Zr to 5 Al and 2 Zr", "I*": "I to 2 Al"}, "along_the_path": {"before": {"eV_against_the_top_on_the_structures_mesh": -0.97, "parting_Zr1–I2_Å": 2.73, "bonded": "Zr to 5 Al"}, "top": {"eV_against_the_top_on_the_structures_mesh": 0.0, "parting_Zr1–I2_Å": 4.33, "bonded": "Zr to 5 Al and 1 Zr; I to 1 Al"}, "after": {"eV_against_the_top_on_the_structures_mesh": -0.33, "parting_Zr1–I2_Å": 6.25, "bonded": "Zr to 5 Al and 1 Zr; I to 2 Al"}}, "at_the_top": {"bonds_to_the_slab_Å": {"Zr1–Al(s)": [2.69, 2.79, 2.82, 2.86, 2.9], "Zr1–Zr(s)": [3.8], "I2–Al(s)": [2.67]}, "bader_charge_e": -0.08, "bader_charges_e": {"Zr1": 0.64, "I2": -0.72}, "work_function_eV": {"clean": 4.21, "with_it": 4.27}, "d_band_centre_of_the_bonded_atoms_when_clean_eV": 1.24, "largest_move_of_a_slab_atom_Å": 0.41, "wavenumbers_cm-1": "21i 20 101 107 146 176", "structure_Å": "Zr1 0.00 0.00 1.15; I2 1.42 3.77 2.74; Zr(s) 1.83 2.03 -1.49; Al(s) -0.08 -0.05 -1.53; Al(s) -2.58 0.44 0.11; Al(s) -0.64 2.48 0.05; Al(s) 0.47 -2.53 -0.16; Al(s) 2.46 -0.52 -0.20; Al(s) 1.36 4.50 0.17"}}, "run_times": ["a search for a fragment's poses with the learned potential PET-MAD (86 atoms): 173 s on 16 vCPUs (AMD EPYC).", "a search for a step's saddles with the learned potential PET-MAD (86 atoms): 796 s on 16 vCPUs (AMD EPYC).", "rev-vdW-DF2 search for a saddle and its ends in our DFT code, with the learned potential PET-MAD choosing the steps (86 atoms): 467 s on 16 vCPUs (AMD EPYC).", "rev-vdW-DF2 relaxation of a slab in our DFT code (84 atoms): 34 s on 16 vCPUs (Intel Xeon).", "rev-vdW-DF2 single point on a slab in our DFT code, with a search for lower electronic states, 3 runs (84 to 86 atoms): 63 to 298 s each on 16 vCPUs (AMD EPYC, Intel Xeon).", "r²SCAN+rVV10 single point on a slab in our DFT code, with a search for lower electronic states, 2 runs (84 to 86 atoms): 99 to 113 s each on 16 vCPUs (AMD EPYC).", "optB88-vdW single point on a slab in our DFT code, with a search for lower electronic states, 2 runs (84 to 86 atoms): 47 to 56 s each on 16 vCPUs (AMD EPYC).", "RPBE single point on a slab in our DFT code, with a search for lower electronic states, 2 runs (84 to 86 atoms): 30 to 31 s each on 16 vCPUs (AMD EPYC).", "searches for saddles and their ends with a learned potential, and not DFT (86 atoms): 9 s on one shared H100.", "rev-vdW-DF2 force constants of an adsorbate by finite differences in our DFT code (86 atoms): 182 s on 16 vCPUs (Intel Xeon)."]}